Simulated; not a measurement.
{"title": "PH₃(g) → PH₂* + H*, at two bonded surface atoms (bare Ga and bare As) on GaAs(110)", "sort": "dissociative adsorption", "process": "epitaxy on GaAs from the vapour, or its doping, pretreatment or contamination", "equation": "PH₃(g) → PH₂* + H*", "surface": "GaAs(110): unreconstructed, and the face of cleavage rather than the usual one of growth. It is clean. The site is two bonded surface atoms (Ga and As), which are bare. In the equation, * marks a group on the surface.", "molecules": ["phosphine"], "series": [{"series": "dissociative adsorption, as the face changes (reaction: PH₃(g) → PH₂* + H*; crystal: GaAs; cover of the other sites: none)", "what_changes": "the face", "here": "(110), at two bonded surface atoms (bare Ga and bare As)"}, {"series": "dissociative adsorption, as the reaction changes (crystal: GaAs; face: (110); cover of the other sites: none; at two bonded surface atoms (bare Ga and bare As))", "what_changes": "the reaction", "here": "PH₃(g) → PH₂* + H*"}, {"series": "dissociative adsorption, as the crystal changes (reaction: PH₃(g) → PH₂* + H*; face: (110); cover of the other sites: none; site: two bonded surface atoms)", "what_changes": "the crystal", "here": "GaAs, at two bonded surface atoms (bare Ga and bare As)"}, {"series": "dissociative adsorption, as the site changes (reaction: PH₃(g) → PH₂* + H*; crystal: GaAs; face: (110); cover of the other sites: none)", "what_changes": "the site", "here": "at two bonded surface atoms (bare Ga and bare As)"}, {"series": "dissociative adsorption, as the site's atoms change (reaction: PH₃(g) → PH₂* + H*; crystal: GaAs; face: (110); cover of the other sites: none; site: two bonded surface atoms)", "what_changes": "the site's atoms", "here": "at two bonded surface atoms (bare Ga and bare As)"}, {"series": "dissociative adsorption, as the strain changes (reaction: PH₃(g) → PH₂* + H*; crystal: GaAs; face: (110); cover of the other sites: none; at two bonded surface atoms (bare Ga and bare As))", "what_changes": "the strain", "here": "none"}], "method": {"slab": "The slab has 5 atomic layers, and was built at the bulk's r²SCAN+rVV10 lattice constants. Its lowest layer is held, as is the underside's ending of H. The top's reconstruction and cover were chosen, and weren't tested against others. For this record DFT relaxed all but the 24 held atoms of the slab's 72 (Ga₃₀As₃₀H₁₂), in a periodic cell of 11.98 by 11.30 Å at 90° (1.35 nm²) that is 25 Å high.", "dft": "Plane-wave PAW DFT in our DFT code, with a cutoff of 510 eV (around which the plane waves fade out), a 2×2 mesh of k-points shifted from Γ by 0.5 and 0.5 of a step, Gaussian smearing of 0.02 eV and a dipole correction. Each gas is one molecule in a box, at the same cutoff. Structures were converged on r²SCAN+rVV10's own forces, to 0.03 eV/Å unless a doubt says otherwise, by our optimiser, in which a learned potential only chooses the next point. Each energy is then a single point with a search for lower electronic states, magnetic ones included. The values in HSE06-D3(BJ), rev-vdW-DF2, RPBE and ωB97M-V are such single points on r²SCAN+rVV10's structures, and not those methods' own minima or saddles. RPBE has no dispersion term, so can put a state that dispersion binds, as it does a large adsorbed molecule, far too high.", "search": "Paths were searched with the potential PET-MAD (PET-MAD-S 1.6, learned from r²SCAN without spin), with D3(BJ) added. From 2 choices of reacting atoms it relaxed 106 poses with the bonds half made, tried to climb from 16 of them to saddles, and drove the bonds from 10 other starts, and found 14 paths, repeats included. The choices were of these sorts: PH₂ goes to the Ga atom and H to the As atom; PH₂ goes to the As atom and H to the Ga atom. 3 of the lowest paths were then tried in DFT. The record gives one that runs downhill from the gas if there is one, and otherwise the lowest, preferring those without side reactions. Each saddle has a negative curvature in DFT, and was followed down on both sides. A lower path, or another reaction altogether, may exist. Any barrier between the gas and the path's start wasn't searched for in DFT.", "zero_point_terms": "They are harmonic, from the vibrations of 10 atoms at and around the reacting bonds, with all the others held. Each is for r²SCAN+rVV10's own states, and needn't suit a method whose value is between others.", "warnings": "The optimiser's points go through the program's interface for dynamics, which can warn of a trajectory's energy whenever the search jumps to an unrelated structure. A real change of electronic state at a given structure shows against its single point, and is then listed as a doubt."}, "known_errors": ["This sort of step missed our check against measurements. Against 3 measured activation energies of hydrides' and HCl's sticking on Si(001) and Ge(001), with zero-point terms added and the lowest of our mechanisms for each, r²SCAN+rVV10 was off by 0.33 eV on average (98% of their mean size), and too low in each. On the same structures the error was 0.26 eV (77%) in HSE06-D3(BJ), 0.21 eV (62%) in rev-vdW-DF2, 0.19 eV (57%) in RPBE. An apparent activation energy of sticking is only a rough measure of the saddle's energy from the gas.", "In 94 random steps of this kind, a second search with two to four times the tries found a path more than 0.1 eV lower, or one with no barrier, in 6, where barriers averaged 1.0 eV. Six slower ones hadn't ended, and neither search can find a mechanism that wasn't among its routes.", "On our structures, mostly of non-metals, VASP's single points repeated 133 of r²SCAN+rVV10's barriers to 0.008 eV on average (1% of their mean size), and 159 reaction energies to 0.012 eV (1%). A finer k-mesh moved such values by under 0.01 eV on average (under 1%), and by 0.17 eV at most.", "Energies are electronic ones, extrapolated to no smearing, with no zero-point, thermal or entropy terms and no spin–orbit coupling. They hold for this slab and coverage, and the slab's size wasn't varied for this case."], "reacting_bonds": {"site_and_mechanism": "PH₂ goes to the Ga atom and H to the As atom", "bonds_to_form": ["P73–Ga5", "H74–As2"], "bonds_to_break": ["P73–H74"]}, "outcome": "One saddle was found on the path.", "values": [{"quantity": "barrier", "definition": "The energy of the saddle less that of the path's start.", "eV": {"r²SCAN+rVV10": 1.38, "HSE06-D3(BJ)": 1.44, "rev-vdW-DF2": 1.35, "RPBE": 1.34, "ωB97M-V": 1.69}, "agreement": "The slab's 4 methods with dispersion span 0.34 eV, or 25% of r²SCAN+rVV10's value.", "zero_point_term_to_add_eV": {"r²SCAN+rVV10": -0.11}}, {"quantity": "saddle's energy from the gas", "definition": "The energy of the saddle less that of the reactants apart. It's negative where the saddle lies below the gas's level.", "eV": {"r²SCAN+rVV10": 0.56, "HSE06-D3(BJ)": 0.48, "rev-vdW-DF2": 0.69, "RPBE": 1.16, "ωB97M-V": 0.9}, "agreement": "The slab's 4 methods with dispersion agree on the sign, and span 0.42 eV, or 75% of r²SCAN+rVV10's value. RPBE, without dispersion, has the same sign as r²SCAN+rVV10.", "zero_point_term_to_add_eV": {"r²SCAN+rVV10": -0.04}}, {"quantity": "reverse barrier", "definition": "The energy of the saddle less that of the path's end.", "eV": {"r²SCAN+rVV10": 1.11, "HSE06-D3(BJ)": 1.19, "rev-vdW-DF2": 1.1, "RPBE": 1.12, "ωB97M-V": 1.45}, "agreement": "The slab's 4 methods with dispersion span 0.35 eV, or 32% of r²SCAN+rVV10's value.", "zero_point_term_to_add_eV": {"r²SCAN+rVV10": -0.07}}, {"quantity": "adsorption energy", "definition": "The energy of the path's start less that of the reactants apart. It's negative where the gas binds, before it reacts. Only places near the reacting sites were searched.", "eV": {"r²SCAN+rVV10": -0.82, "HSE06-D3(BJ)": -0.96, "rev-vdW-DF2": -0.65, "RPBE": -0.18, "ωB97M-V": -0.78}, "agreement": "The slab's 4 methods with dispersion agree on the sign, and span 0.31 eV, or 38% of r²SCAN+rVV10's value. RPBE, without dispersion, has the same sign as r²SCAN+rVV10.", "zero_point_term_to_add_eV": {"r²SCAN+rVV10": 0.08}}, {"quantity": "reaction energy", "definition": "The energy of the path's end less that of the reactants apart. It's negative where the step releases energy. The product is the minimum in which this path ends, and may not be the lowest.", "eV": {"r²SCAN+rVV10": -0.56, "HSE06-D3(BJ)": -0.71, "rev-vdW-DF2": -0.4, "RPBE": 0.05, "ωB97M-V": -0.55}, "agreement": "The slab's 4 methods with dispersion agree on the sign, and span 0.31 eV, or 55% of r²SCAN+rVV10's value. RPBE, without dispersion, has the opposite sign to r²SCAN+rVV10.", "zero_point_term_to_add_eV": {"r²SCAN+rVV10": 0.03}}], "rate_constants": {"about": "log₁₀ of rates in s⁻¹ over one saddle at one site, by harmonic transition-state theory. Each takes its method's energies, and r²SCAN+rVV10's quantum vibrations of the atoms that the zero-point terms cover, with those under 50 cm⁻¹ raised to that. The spread is that of the methods with dispersion. It isn't the whole error, since tunnelling, other paths, anharmonic motion and the other atoms' entropy are left out. None is given where a barrier is too low for the theory, or from a molecule that the method binds by under 3kT. They haven't been checked against measurements, and aren't rates of growth or etching.", "tables": [{"of": "From the gas over the saddle. It's for a free site and an ideal gas at 1 Torr, and holds while adsorbed molecules mostly desorb again. None is given where they would mostly fill the site.", "rates": [{"celsius": 400, "log10_per_second": {"r²SCAN+rVV10": -1.8, "HSE06-D3(BJ)": -1.2, "rev-vdW-DF2": -2.8, "RPBE": -6.3, "ωB97M-V": -4.4}, "spread_in_decades": 3.2}, {"celsius": 550, "log10_per_second": {"r²SCAN+rVV10": -0.9, "HSE06-D3(BJ)": -0.5, "rev-vdW-DF2": -1.8, "RPBE": -4.7, "ωB97M-V": -3.1}, "spread_in_decades": 2.6}, {"celsius": 700, "log10_per_second": {"r²SCAN+rVV10": -0.3, "HSE06-D3(BJ)": 0.1, "rev-vdW-DF2": -1.1, "RPBE": -3.5, "ωB97M-V": -2.1}, "spread_in_decades": 2.2}]}, {"of": "From the path's start over the saddle. The molecule can desorb instead, so this doesn't rank gases by how readily they react.", "rates": [{"celsius": 400, "log10_per_second": {"r²SCAN+rVV10": 2.8, "HSE06-D3(BJ)": 2.3, "rev-vdW-DF2": 3.0, "RPBE": null, "ωB97M-V": 0.5}, "spread_in_decades": 2.5}, {"celsius": 550, "log10_per_second": {"r²SCAN+rVV10": 4.5, "HSE06-D3(BJ)": 4.2, "rev-vdW-DF2": 4.7, "RPBE": null, "ωB97M-V": 2.7}, "spread_in_decades": 2.0}, {"celsius": 700, "log10_per_second": {"r²SCAN+rVV10": 5.8, "HSE06-D3(BJ)": 5.5, "rev-vdW-DF2": 5.9, "RPBE": null, "ωB97M-V": 4.2}, "spread_in_decades": 1.7}]}, {"of": "Backwards from the path's end over the saddle.", "rates": [{"celsius": 400, "log10_per_second": {"r²SCAN+rVV10": 4.5, "HSE06-D3(BJ)": 3.9, "rev-vdW-DF2": 4.6, "RPBE": 4.5, "ωB97M-V": 2.0}, "spread_in_decades": 2.6}, {"celsius": 550, "log10_per_second": {"r²SCAN+rVV10": 6.0, "HSE06-D3(BJ)": 5.5, "rev-vdW-DF2": 6.1, "RPBE": 6.0, "ωB97M-V": 3.9}, "spread_in_decades": 2.2}, {"celsius": 700, "log10_per_second": {"r²SCAN+rVV10": 7.0, "HSE06-D3(BJ)": 6.6, "rev-vdW-DF2": 7.1, "RPBE": 7.0, "ωB97M-V": 5.2}, "spread_in_decades": 1.9}]}]}, "states": {"about": "All of these are r²SCAN+rVV10's, unless a key names another method. An atom's number is its place in the cell, and a bonded neighbour is any atom within about 1.3 times the sum of the covalent radii, which at a saddle can be a mere contact. Energies count from the surface before the step, with any arriving gas far away. An imaginary wavenumber is from DFT's curvature along a direction that the optimiser's model gave, so its size is a lower limit. Stiff vibrations are the harmonic ones above 1300 cm⁻¹, of the atoms around the reacting bonds alone. A slab's gap and edges are those of the whole thin slab at its k-points, surface states and underside included, so they aren't the material's own. Those points omit Γ, so they can overstate even the slab's gap, and serve only to compare states. Where a molecule has no bound empty level, its LUMO is a state of its box. The dipole is the whole cell's, and is positive where its positive end is on top.", "in_order": [{"state": "the surface before the step", "is": "a minimum", "bonded_neighbours_Å": {"As2": "Ga5 2.42, Ga4 2.42, Ga14 2.47", "Ga5": "As17 2.41, As2 2.42, As3 2.42"}, "bader_charges_e": {"As2": -0.63, "Ga5": 0.68}, "gap_eV": {"r²SCAN+rVV10": 1.73, "HSE06-D3(BJ)": 2.11}, "band_edges_from_the_vacuum_eV": {"r²SCAN+rVV10": {"highest_filled": -5.48, "lowest_empty": -3.75}, "HSE06-D3(BJ)": {"highest_filled": -5.66, "lowest_empty": -3.54}}, "dipole_e_Å": -0.12}, {"state": "the arriving gas", "is": "a molecule of PH₃", "lengths_Å": {"P73–H74": 1.42}, "stiff_vibrations_per_cm": [2395, 2403, 2405], "bonded_neighbours_Å": {"P73": "H74 1.42, H75 1.42, H76 1.42", "H74": "P73 1.42"}, "bader_charges_e": {"P73": 1.52, "H74": -0.51}, "homo_lumo_gap_eV": {"r²SCAN+rVV10": 6.77, "HSE06-D3(BJ)": 6.92}}, {"state": "the path's start", "is": "a minimum", "energy_eV": -0.82, "lengths_Å": {"P73–Ga5": 2.48, "H74–As2": 3.78, "P73–H74": 1.41}, "stiff_vibrations_per_cm": [2422, 2450, 2469], "bonded_neighbours_Å": {"As2": "Ga4 2.41, Ga14 2.45, Ga5 2.45", "Ga5": "As17 2.43, As3 2.45, As2 2.45, P73 2.48", "P73": "H76 1.41, H74 1.41, H75 1.41, Ga5 2.48", "H74": "P73 1.41"}, "bader_charges_e": {"As2": -0.67, "Ga5": 0.72, "P73": 1.6, "H74": -0.49, "sum over the atoms from the gas": 0.14}, "gap_eV": {"r²SCAN+rVV10": 1.77, "HSE06-D3(BJ)": 2.16}, "dipole_e_Å": 0.3}, {"state": "the saddle", "is": "a saddle", "energy_eV": 0.56, "lengths_Å": {"P73–Ga5": 2.37, "H74–As2": 1.74, "P73–H74": 1.83}, "angles_deg": {"H74–P73–Ga5": 78, "P73–H74–As2": 119}, "imaginary_wavenumber_per_cm": 865, "stiff_vibrations_per_cm": [2352, 2425], "bonded_neighbours_Å": {"As2": "H74 1.74, Ga4 2.41, Ga14 2.46, Ga5 2.50", "Ga5": "P73 2.37, As17 2.41, As3 2.44, As2 2.50", "P73": "H75 1.41, H76 1.42, H74 1.83, Ga5 2.37", "H74": "As2 1.74, P73 1.83"}, "bader_charges_e": {"As2": -0.61, "Ga5": 0.75, "P73": 0.81, "H74": 0.02, "sum over the atoms from the gas": -0.15}, "gap_eV": {"r²SCAN+rVV10": 1.79, "HSE06-D3(BJ)": 2.18}, "dipole_e_Å": 0.01}, {"state": "the path's end", "is": "a minimum", "energy_eV": -0.56, "lengths_Å": {"P73–Ga5": 2.33, "H74–As2": 1.51, "P73–H74": 4.06}, "stiff_vibrations_per_cm": [2187, 2358, 2368], "bonded_neighbours_Å": {"As2": "H74 1.51, Ga4 2.43, Ga14 2.46, Ga5 2.55", "Ga5": "P73 2.33, As3 2.45, As17 2.48, As2 2.55", "P73": "H75 1.42, H76 1.42, Ga5 2.33", "H74": "As2 1.51"}, "bader_charges_e": {"As2": -0.3, "Ga5": 0.77, "P73": 0.72, "H74": -0.21, "sum over the atoms from the gas": -0.49}, "gap_eV": {"r²SCAN+rVV10": 1.78, "HSE06-D3(BJ)": 2.18}, "dipole_e_Å": -0.22}]}, "structures": {"about": "Positions in Å of the reacting groups and the atoms that hold them, with the vacuum along +z. The slab is periodic in its plane, so two bonded atoms may be printed a cell apart. The minima and saddles are r²SCAN+rVV10's.", "the path's start": "As2 4.00 1.15 15.49; As3 8.00 1.13 15.48; Ga4 2.00 2.33 14.83; Ga5 6.01 2.49 15.03; Ga14 3.99 -0.03 13.34; As17 5.99 4.15 13.26; P73 6.11 3.80 17.14; H74 5.83 2.98 18.25; H75 5.26 4.89 17.39; H76 7.35 4.34 17.53", "the saddle": "As2 4.01 1.30 15.22; As3 7.98 1.15 15.48; Ga4 1.90 2.39 14.79; Ga5 6.10 2.67 15.13; Ga14 3.99 -0.18 13.26; As17 6.01 4.19 13.26; P73 5.35 3.10 17.33; H74 4.40 1.60 16.89; H75 4.35 4.09 17.21; H76 6.20 3.73 18.28", "the path's end": "As2 4.03 1.42 15.13; As3 8.01 1.09 15.51; Ga4 1.83 2.41 14.81; Ga5 6.20 2.74 15.40; Ga14 4.00 -0.11 13.20; As17 6.00 4.11 13.34; P73 5.93 3.69 17.50; H74 3.82 0.45 16.27; H75 5.00 4.68 17.07; H76 7.04 4.57 17.36"}, "run_times": ["relaxations with the learned potential PET-MAD and D3(BJ) (72 atoms): 32 s on 8 vCPUs (AMD EPYC).", "search for the step's paths with the learned potential PET-MAD and D3(BJ) (76 atoms): 1,350 s on 16 vCPUs (AMD EPYC).", "r²SCAN+rVV10 relaxation in our DFT code, with the learned potential PET-MAD choosing the steps, 2 runs (72 to 76 atoms): 54 to 162 s each on 16 vCPUs (AMD EPYC, Intel Xeon).", "r²SCAN+rVV10 single point in our DFT code, with a search for lower electronic states, 5 runs (72 to 76 atoms): 107 to 319 s each on 16 vCPUs (AMD EPYC, Intel Xeon).", "r²SCAN+rVV10 relaxation of a molecule in our DFT code, with the learned potential PET-MAD choosing the steps, 2 runs (4 atoms): 12 to 22 s each on 8 vCPUs (AMD EPYC).", "r²SCAN+rVV10 single point of a molecule in our DFT code, with a search for lower electronic states (4 atoms): 16 s on 8 vCPUs (AMD EPYC).", "r²SCAN+rVV10 search for saddles and their ends in our DFT code, with the learned potential PET-MAD choosing the steps (76 atoms): 2,538 s on 16 vCPUs (Intel Xeon).", "rev-vdW-DF2 single point of a molecule in our DFT code, with a search for lower electronic states (4 atoms): 9 s on 8 vCPUs (AMD EPYC).", "RPBE single point of a molecule in our DFT code, with a search for lower electronic states (4 atoms): 6 s on 8 vCPUs (AMD EPYC).", "HSE06-D3(BJ) single point of a molecule in our DFT code, with a search for lower electronic states (4 atoms): 10 s on 8 vCPUs (AMD EPYC).", "ωB97M-V single point of a molecule in our DFT code, with a search for lower electronic states (4 atoms): 29 s on 8 vCPUs (AMD EPYC).", "rev-vdW-DF2 single point in our DFT code, with a search for lower electronic states (72 atoms): 115 s on 16 vCPUs (Intel Xeon).", "RPBE single point in our DFT code, with a search for lower electronic states (72 atoms): 56 s on 16 vCPUs (AMD EPYC).", "HSE06-D3(BJ) single point in our DFT code, with a search for lower electronic states (72 atoms): 862 s on 16 vCPUs (Intel Xeon).", "ωB97M-V single point in our DFT code, with a search for lower electronic states (72 atoms): 2,926 s on 16 vCPUs (AMD EPYC).", "rev-vdW-DF2 single points on 3 structures in our DFT code, with a search for lower electronic states (76 atoms): 746 s on 16 vCPUs (Intel Xeon).", "RPBE single points on 3 structures in our DFT code, with a search for lower electronic states (76 atoms): 249 s on 16 vCPUs (AMD EPYC).", "HSE06-D3(BJ) single points on 3 structures in our DFT code, with a search for lower electronic states (76 atoms): 67 s on one H100.", "ωB97M-V single points on 3 structures in our DFT code, with a search for lower electronic states (76 atoms): 173 s on one H100.", "r²SCAN+rVV10 force constants by finite differences in our DFT code, 4 runs (72 to 76 atoms): 800 to 1,946 s each on 16 vCPUs (AMD EPYC, Intel Xeon).", "r²SCAN+rVV10 force constants by finite differences in our DFT code (4 atoms): 36 s on 8 vCPUs (AMD EPYC)."]}